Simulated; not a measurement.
{"fragment": "SiICH2CHCH2", "formula": "SiC3H5I", "face": "PtSi(011)", "about": "Part of a network of reactions for the thermal atomic layer deposition of PtSi on itself. The slab was cut from the crystal at rev-vdW-DF2's lattice (a = 5.657, b = 3.626, c = 5.967 Å), and is 8.2 Å thick, with its lowest 50% of atoms held and Si outermost. In rev-vdW-DF2 it had the lowest surface energy of 37 endings of 9 low-index faces that aren't polar, each in its smallest cell, at chemical potentials midway between those of the film's equilibria with its two neighbouring solids. In rev-vdW-DF2's tests of this slab with Cl, CO and an adatom, a finer k-mesh than the energies' moved an energy of adsorption by up to 0.02 eV (1.4%), and more held layers by 0.11 eV (9.7%), where the percentages are of those energies' mean size.", "method": "Plane-wave PAW DFT. rev-vdW-DF2 made the structures and vibrations, from starts that learned potentials proposed, and r²SCAN+rVV10, optB88-vdW and RPBE are single points on those structures. optB88-vdW is close kin to rev-vdW-DF2, so their agreement shows little, and RPBE has no dispersion, so it binds large fragments too weakly. A star marks what is adsorbed. Each fragment is alone in its cell on a clean face, where a film that grows is crowded and rough. Energies are electronic, with no zero-point energy unless they say so. The slab is Pt48Si48, with its lowest 48 atoms held, in a cell of 1.58 nm² by 25 Å, with a dipole correction. Its k-mesh is 2×2 shifted for structures and 2×2 shifted for energies, which are extrapolated from a Gaussian smearing of 0.2 eV. Each energy had a search for lower electronic states. rev-vdW-DF2's also tested for a magnet, and the other methods have spin only where it found one. Free molecules and solids were relaxed in rev-vdW-DF2 too, in cells and meshes of their own, and each method has one cutoff for them and the slab. Atoms count as bonded within 1.22 times the sum of their covalent radii plus 0.1 Å, and hollows of different stacking aren't told apart. Wavenumbers are with the slab held still, so by the reduced mass the stretch of a bond to one of its atoms is too low, by up to about half where that atom is much the lighter.", "search": "The learned potential PET-MAD relaxed 112 starts, which were made by docking it at random sites. It then tried 96 changes to the lowest. Another learned potential relaxed 144 more starts. DFT relaxed 5 of the proposed structures.", "known_errors": ["Against 9 binding energies of H, O and small molecules on Ru, Rh and Ir, derived from measurements, the mean absolute error was 0.33 eV (29% of the mean size) in rev-vdW-DF2, 0.49 (43%) in r²SCAN+rVV10, 0.33 (29%) in optB88-vdW and 0.29 (25%) in RPBE. In rev-vdW-DF2, all of them were too strong. RPBE's error is mostly that of NH₃ and two alkanes, which it binds too weakly or not at all. In rev-vdW-DF2, 7 differences between them of over 0.2 eV (0.61 on average) were 25% off, and 100% had the right sign. So rev-vdW-DF2 missed our pass mark (0.2 eV and 25%, with differences under 50% off and 85% right in sign). Trends between faces are barely tested. No measured case had a halogen, a precursor or a large ligand, or was on Mo or a compound.", "A random 75 early fragments were searched again, about three times as hard and from another seed. In rev-vdW-DF2 that found a state over 0.1 eV lower (3% of a mean formation energy) in 6 of them, by at most 0.8 eV. The larger ones among them had had about 50 to 65 starts on PET-MAD, where later ones have 112."], "first_starts_that_became_something_else_on_PET-MAD": {"SiCH2CHCH2* + I*": 13, "cyclo[CH(CH2)CH2SiI]*": 4}, "formation_energy_eV": {"reaction": "3 CH4(g) + SiH4(g) + HI(g) → SiICH2CHCH2* + 6 H2(g)", "rev-vdW-DF2": 0.17, "r²SCAN+rVV10": 0.2, "optB88-vdW": 0.19, "RPBE": 1.75, "range": "1.58 eV, 274% of their mean size (0.03 eV without RPBE)", "signs": "agree"}, "in_rev-vdW-DF2": {"bonded": "C to 1 Si (×2); Si to 1 Pt and 1 Si", "bonds_to_the_slab_Å": {"C1–Si(s)": [1.93], "C4–Si(s)": [1.97], "Si9–Pt(s)": [2.46], "Si9–Si(s)": [2.46]}, "own_bonds_Å": {"C1–C4": 1.55, "C4–C6": 1.54, "C6–Si9": 1.94, "Si9–I10": 2.51}, "bader_charge_e": -0.8, "bader_charges_e": {"C1": -0.63, "C4": -0.54, "C6": -0.62, "Si9": 1.38, "I10": -0.49}, "work_function_eV": {"clean": 5.07, "with_it": 4.8}, "d_band_centre_of_the_bonded_atoms_when_clean_eV": -3.52, "largest_move_of_a_slab_atom_Å": 0.73, "poses_and_their_eV_above_it_on_the_structures_mesh": [["C to 1 Si (×2); Si to 1 Pt and 1 Si", 0.0], ["C to 1 Si (×2); Si to 2 Pt; I to 1 Si", 0.11], ["C to 1 Si (×2); Si to 1 Pt and 1 Si", 0.27], ["C to 1 Si (×2); Si to 2 Pt and 1 Si", 0.29], ["C to 1 Si (×2); Si to 2 Pt; I to 1 Si", 0.52]], "structure_Å": "C1 0.00 0.00 1.79; H2 0.41 -0.89 2.29; H3 -0.96 0.24 2.27; C4 1.00 1.19 1.89; H5 0.74 1.82 2.75; C6 2.45 0.69 2.02; H7 2.52 -0.32 1.58; H8 2.74 0.61 3.08; Si9 3.86 1.66 1.12; I10 5.14 2.92 2.87; Si(s) -0.46 -0.38 -0.04; Si(s) 0.82 2.28 0.26; Pt(s) 2.92 3.09 -0.65; Si(s) 5.37 0.06 0.01"}, "run_times": ["a search for a fragment's poses with the learned potential PET-MAD (106 atoms): 587 s on 16 vCPUs (Intel Xeon).", "relaxations with a learned potential, and not DFT (106 atoms): 25 s on one shared H100.", "rev-vdW-DF2 relaxation of a slab, 6 runs (96 to 106 atoms): 43 to 458 s each on 16 vCPUs (AMD EPYC, Intel Xeon).", "rev-vdW-DF2 single point on a slab, with a search for lower electronic states, 3 runs (96 to 106 atoms): 25 to 335 s each on 16 vCPUs (AMD EPYC).", "r²SCAN+rVV10 single point on a slab, with a search for lower electronic states, 2 runs (96 to 106 atoms): 137 to 157 s each on 16 vCPUs (AMD EPYC).", "optB88-vdW single point on a slab, with a search for lower electronic states, 2 runs (96 to 106 atoms): 41 to 42 s each on 16 vCPUs (AMD EPYC).", "RPBE single point on a slab, with a search for lower electronic states, 2 runs (96 to 106 atoms): 25 to 31 s each on 16 vCPUs (AMD EPYC).", "rev-vdW-DF2 force constants of an adsorbate by finite differences in the DFT code, 2 runs (106 atoms): 842 to 971 s each on 16 vCPUs (AMD EPYC, Intel Xeon)."]}